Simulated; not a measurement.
{"formula": "LaNiO2", "space_group": "P4/mmm", "property": "the elastic constants, and the bulk, shear and Young's moduli", "method": {"name": "small strains, starting from the crystal as relaxed in optB88-vdW", "program": "VASP 6.6.1", "run_in": "optB88-vdW", "as_run": ["VASP strained the relaxed crystal, in optB88-vdW."], "in_general": "The cell is strained slightly along each independent direction, its atoms are relaxed, and the elastic constants are read from the stresses, in the ground state's own method and magnetic order. The moduli are Hill's means for a dense polycrystal at 0 K. They say how a perfect crystal gives at first, and nothing of when it yields or breaks. Our DFT code, VASP or ABINIT gives the forces and stresses, and our own scripts fit the constants to them. Outside our DFT code they also relax the atoms, and they correct VASP's stress for its cutoff.", "caveats": ["The ground state's runs didn't search the filling of the open d or f shell, so a state of lower energy, perhaps with a gap, may have been missed."]}, "notes": ["VASP strained the relaxed crystal, in optB88-vdW."], "structure": {"cell": {"a": 3.956, "c": 3.371}, "sites": [["La", "1a", 0, 0, 0], ["Ni", "1d", 0.5, 0.5, 0.5], ["O", "2e", 0, 0.5, 0.5]], "relaxed_in": "optB88-vdW", "starting_structure": "a calculated one from the Materials Project"}, "values": {"bulk_modulus_in_GPa": 152, "shear_modulus_in_GPa": 67, "Young's_modulus_in_GPa": 174}, "notes_on_the_results": {"notes": ["Elastic constants in GPa (atoms relaxed under strains of about 2%, x along a and y in the plane of a and b): C₁₁ = 294, C₁₂ = 126, C₁₃ = 73.5, C₃₃ = 248, C₄₄ = 43.6, C₆₆ = 79.4.", "A polycrystal, by Hill's mean: bulk modulus 152 GPa, shear modulus 66.5 GPa, Young's modulus 174 GPa, Poisson's ratio 0.31."]}, "run_times": {"this_calculation": ["The learned potential PET-OMat, finite-difference Hessian to precondition DFT's relaxation, 6 runs (8 atoms): 1 to 2 s each on 4 vCPUs (AMD EPYC), summing to 7 s.", "VASP, optB88-vdW relaxation in a fixed cell for the elastic constants, 6 runs (8 atoms, 13×13×13 k-mesh, spin-polarised, 1 step): 12 min to 3.9 h each on 16 vCPUs (AMD EPYC), summing to 7.3 h.", "Together these used 117 vCPU-hours."]}}